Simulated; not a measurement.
{"series": "SiI2* → SiI* + I*, on the clean faces of conductors", "what_changes": "the face", "about": "These values are gathered from the members' own records, and the series may have further members that aren't given here. A pair of members is compared in the methods that have both. The methods disagree on it if two put it in opposite orders, each by more than any stated margin, and it's otherwise too close to tell if one is within that margin. Signs are counted likewise. A percentage is null where the mean size is within the margin. Agreement between methods doesn't show that they're right.", "quantities": [{"quantity": "the reaction's energy, in eV", "methods_and_checks": ["Plane-wave PAW DFT. rev-vdW-DF2 made the structures and vibrations, from starts that learned potentials proposed, and r²SCAN+rVV10, optB88-vdW and RPBE are single points on those structures. optB88-vdW is close kin to rev-vdW-DF2, so their agreement shows little, and RPBE has no dispersion, so it binds large fragments too weakly. A star marks what is adsorbed. Each fragment is alone in its cell on a clean face, where a film that grows is crowded and rough. Energies are electronic, with no zero-point energy unless they say so. Against 9 binding energies of H, O and small molecules on Ru, Rh and Ir, derived from measurements, the mean absolute error was 0.33 eV (29% of the mean size) in rev-vdW-DF2, 0.49 (43%) in r²SCAN+rVV10, 0.33 (29%) in optB88-vdW and 0.29 (25%) in RPBE. In rev-vdW-DF2, all of them were too strong. RPBE's error is mostly that of NH₃ and two alkanes, which it binds too weakly or not at all. In rev-vdW-DF2, 7 differences between them of over 0.2 eV (0.61 on average) were 25% off, and 100% had the right sign. So rev-vdW-DF2 missed our pass mark (0.2 eV and 25%, with differences under 50% off and 85% right in sign). Trends between faces are barely tested. No measured case had a halogen, a precursor or a large ligand, or was on Mo or a compound."], "members": [{"member": "C49-TiSi₂(021)", "rev-vdW-DF2": -0.86, "r²SCAN+rVV10": -1.04, "optB88-vdW": -0.79, "RPBE": -0.97}, {"member": "C54-TiSi₂(111)", "rev-vdW-DF2": -0.15, "r²SCAN+rVV10": -0.12, "optB88-vdW": -0.05, "RPBE": -0.08}, {"member": "C54-TiSi₂(131)", "rev-vdW-DF2": -1.29, "r²SCAN+rVV10": -1.4, "optB88-vdW": -1.26, "RPBE": -1.21}, {"member": "CoSi(100)", "rev-vdW-DF2": 0.05, "r²SCAN+rVV10": 0.06, "optB88-vdW": 0.02, "RPBE": -0.04}, {"member": "CoSi₂(110)", "rev-vdW-DF2": -0.55, "r²SCAN+rVV10": -0.93, "optB88-vdW": -0.44, "RPBE": -0.71}, {"member": "CoSi₂(111)", "rev-vdW-DF2": -0.38, "r²SCAN+rVV10": -0.65, "optB88-vdW": -0.21, "RPBE": -0.51}, {"member": "CsCl-type RuSi(110)", "rev-vdW-DF2": -0.39, "r²SCAN+rVV10": -0.58, "optB88-vdW": -0.31, "RPBE": -0.69}, {"member": "Cu(111)", "rev-vdW-DF2": -0.47, "r²SCAN+rVV10": -0.65, "optB88-vdW": -0.43, "RPBE": -0.46}, {"member": "HfSi(210)", "rev-vdW-DF2": -0.08, "r²SCAN+rVV10": -0.08, "optB88-vdW": -0.12, "RPBE": -0.14}, {"member": "IrSi(011)", "rev-vdW-DF2": 0.01, "r²SCAN+rVV10": 0.06, "optB88-vdW": -0.02, "RPBE": -0.01}, {"member": "MnP-type RhSi(011)", "rev-vdW-DF2": 0.03, "r²SCAN+rVV10": 0.05, "optB88-vdW": 0.04, "RPBE": -0.13}, {"member": "Mo₃Si(110)", "rev-vdW-DF2": 0.02, "r²SCAN+rVV10": -0.19, "optB88-vdW": 0.04, "RPBE": -0.31}, {"member": "Mo₅Si₃(110)", "rev-vdW-DF2": -0.65, "r²SCAN+rVV10": -0.7, "optB88-vdW": -0.6, "RPBE": -0.59}, {"member": "NbSi₂(10-12)", "note": "SiI2* moves distant atoms of the slab by up to 0.8 Å, so its energy may include a change of the face itself. SiI* has a pose 0.26 eV lower in rev-vdW-DF2 that counts as broken, though its Si–I distance is only 3.29 Å, so its energy depends on where a bond is taken to end.", "rev-vdW-DF2": -0.95, "r²SCAN+rVV10": -0.89, "optB88-vdW": -0.92, "RPBE": -0.94}, {"member": "NiSi(010)", "rev-vdW-DF2": -0.27, "r²SCAN+rVV10": -0.28, "optB88-vdW": -0.24, "RPBE": -0.42}, {"member": "NiSi(111)", "note": "SiI2* moves an atom of the slab by 0.88 Å, so it doesn't simply lie on the face as that was cut. ", "rev-vdW-DF2": -0.83, "r²SCAN+rVV10": -0.85, "optB88-vdW": -0.82, "RPBE": -0.93}, {"member": "PtSi(011)", "rev-vdW-DF2": -0.51, "r²SCAN+rVV10": -0.65, "optB88-vdW": -0.48, "RPBE": -0.61}, {"member": "TaSi₂(10-12)", "note": "I* moves an atom of the slab by 1.39 Å, so it doesn't simply lie on the face as that was cut.", "rev-vdW-DF2": -0.98, "r²SCAN+rVV10": -1.05, "optB88-vdW": -0.92, "RPBE": -0.74}, {"member": "TiSi(210)", "rev-vdW-DF2": 0.13, "r²SCAN+rVV10": 0.14, "optB88-vdW": 0.12, "RPBE": 0.08}, {"member": "Ti₅Si₃(0001)", "note": "SiI2* has no spin in r²SCAN+rVV10, which would make the slab a stronger magnet. Its energy includes rev-vdW-DF2's change with spin less the clean slab's, of -0.01 eV. SiI2* had the program's warning on its electronic state: unconfirmed state. I* has no spin in r²SCAN+rVV10, which would make the slab a stronger magnet. Its energy includes rev-vdW-DF2's change with spin less the clean slab's, of -0.03 eV. I* had the program's warning on its electronic state: unconfirmed state. SiI* has no spin in r²SCAN+rVV10, which would make the slab a stronger magnet. Its energy includes rev-vdW-DF2's change with spin less the clean slab's, of -0.01 eV. SiI* had the program's warning on its electronic state: unconfirmed state.", "rev-vdW-DF2": -0.95, "r²SCAN+rVV10": -1.01, "optB88-vdW": -0.91, "RPBE": -0.81}, {"member": "ZrSi₂(021)", "rev-vdW-DF2": -1.06, "r²SCAN+rVV10": -1.22, "optB88-vdW": -1.0, "RPBE": -1.11}, {"member": "hexagonal MoSi₂(10-11)", "note": "SiI2* moves an atom of the slab by 0.87 Å, so it doesn't simply lie on the face as that was cut. I* moves an atom of the slab by 0.85 Å, so it doesn't simply lie on the face as that was cut.", "rev-vdW-DF2": -0.61, "r²SCAN+rVV10": -0.72, "optB88-vdW": -0.51, "RPBE": -0.61}, {"member": "tetragonal MoSi₂(110)", "rev-vdW-DF2": -0.23, "r²SCAN+rVV10": -0.4, "optB88-vdW": -0.27, "RPBE": -0.38}, {"member": "tetragonal MoSi₂(112)", "note": "SiI2* has a pose 0.12 eV lower in rev-vdW-DF2 that counts as broken, though its Si–I distance is only 3.30 Å, so its energy depends on where a bond is taken to end. SiI* moves distant atoms of the slab by up to 0.43 Å, so its energy may include a change of the face itself.", "rev-vdW-DF2": -0.32, "r²SCAN+rVV10": -0.41, "optB88-vdW": -0.26, "RPBE": -0.48}, {"member": "tetragonal WSi₂(112)", "note": "SiI2* has a pose 0.14 eV lower in rev-vdW-DF2 that counts as broken, though its I–Si distance is only 3.29 Å, so its energy depends on where a bond is taken to end.", "rev-vdW-DF2": -0.32, "r²SCAN+rVV10": -0.39, "optB88-vdW": -0.32, "RPBE": -0.49}, {"member": "δ-Ni₂Si(100)", "note": "SiI2* is 0.12 eV higher in rev-vdW-DF2 in the lowest pose found with no bond past the usual limit. SiI* is 0.16 eV higher in rev-vdW-DF2 in the lowest pose found with no bond past the usual limit.", "rev-vdW-DF2": -0.4, "r²SCAN+rVV10": -0.56, "optB88-vdW": -0.34, "RPBE": -0.43}], "agreement": {"margin": 0.05, "all methods but RPBE": {"on_each_member's_sign": {"agree": 21, "disagree": 0, "too_close_to_tell": 5}, "on_each_pair's_order": {"agree": 276, "disagree": 12, "too_close_to_tell": 37}}, "all methods": {"on_each_member's_sign": {"agree": 21, "disagree": 0, "too_close_to_tell": 5}, "on_each_pair's_order": {"agree": 257, "disagree": 24, "too_close_to_tell": 44}}, "r²SCAN+rVV10 against rev-vdW-DF2": {"on_each_member's_sign": {"agree": 22, "disagree": 0, "too_close_to_tell": 4}, "on_each_pair's_order": {"agree": 287, "disagree": 6, "too_close_to_tell": 32}, "mean_difference": -0.0942, "mean_absolute_difference_as_percent_of_the_mean_size": 22.5, "mean_absolute_difference_in_changes_between_members_as_percent_of_their_mean_size": 26.8}, "optB88-vdW against rev-vdW-DF2": {"on_each_member's_sign": {"agree": 21, "disagree": 0, "too_close_to_tell": 5}, "on_each_pair's_order": {"agree": 291, "disagree": 3, "too_close_to_tell": 31}, "mean_difference": 0.0388, "mean_absolute_difference_as_percent_of_the_mean_size": 10.5, "mean_absolute_difference_in_changes_between_members_as_percent_of_their_mean_size": 12.4}, "RPBE against rev-vdW-DF2": {"on_each_member's_sign": {"agree": 22, "disagree": 0, "too_close_to_tell": 4}, "on_each_pair's_order": {"agree": 271, "disagree": 14, "too_close_to_tell": 40}, "mean_difference": -0.0658, "mean_absolute_difference_as_percent_of_the_mean_size": 23.5, "mean_absolute_difference_in_changes_between_members_as_percent_of_their_mean_size": 31.1}}}, {"quantity": "the barrier, as the rise from the reactants to the highest of them, the top and the products, in eV", "methods_and_checks": ["Plane-wave PAW DFT. rev-vdW-DF2 made the structures and vibrations, from starts that learned potentials proposed, and r²SCAN+rVV10, optB88-vdW and RPBE are single points on those structures. optB88-vdW is close kin to rev-vdW-DF2, so their agreement shows little, and RPBE has no dispersion, so it binds large fragments too weakly. A star marks what is adsorbed. Each fragment is alone in its cell on a clean face, where a film that grows is crowded and rough. Energies are electronic, with no zero-point energy unless they say so. Against 15 barriers of small molecules on Ru, Rh, Ir and NiAl, derived from measurements (three are those of functionals that match molecular beams, one of them RPBE), the mean absolute error was 0.41 eV (46% of the mean size) in rev-vdW-DF2, 0.50 (55%) in r²SCAN+rVV10, 0.35 (39%) in optB88-vdW and 0.16 (18%) in RPBE. On average rev-vdW-DF2 put the 7 from the gas 0.56 eV (77%) too low, the 5 splittings on the surface 0.29 eV (31%) too low and the 3 recombinations 0.28 eV (22%) too high. In rev-vdW-DF2, 29 differences between them of over 0.2 eV (0.87 on average) were 58% off, and 86% had the right sign. So rev-vdW-DF2 missed our pass mark (0.2 eV and 25%, with differences under 50% off and 85% right in sign). RPBE met it. Trends between faces are barely tested. No measured case had a halogen, a precursor or a large ligand, or was on Mo or a silicide."]}]}